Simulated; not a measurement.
{"material": "amorphous SiO₂/largely crystalline HfO₂ with an oxide layer of 75% Al and 25% Eu", "family": "dipole layers between amorphous silica and largely crystalline hafnia", "design": {"dopant": "Eu", "codopant": "Al", "share": 75}, "added_cations_1e14_per_cm2": {"Al": 5.44, "Eu": 1.81}, "method": "Learned potentials made this structure. NEP89 quenched the two films, and PET-MAD relaxed them, and then, with every mass set to 25 u, melted the middle of the stack at 5000 K, held it at 3200 K for 4.5 ps, cooled it to 1400 K in 9 ps and then to 100 K, and relaxed it. r²SCAN in VASP at 420 eV (PAW, Γ point, dipole correction) then relaxed it for up to 12 steps, towards 0.12 eV/Å. Atoms tagged 0 stayed where the potentials put them, and those tagged 2 moved as one body. A threshold shift is the vacuum step of a blank, which is the same stack with a layer of HfO₂, less this stack's. The learned potential is poor for open 4f shells, so it melted Y in place of Eu, and only the DFT relaxation tells the two apart. There Eu is trivalent, with its 4f electrons held in the core, so their levels are left out of the gap. Our DFT code has no PAW file of Eu, Gd or Yb with 4f in the core, so VASP calculated these cells. The undoped ones are our DFT code's.", "check_against_measurements": "This method missed its check: for six elements, differences between mean shifts were 0.32 V off, where 0.25 was allowed and predicting no change gives 0.44. That supports a large change's direction, and not its size. The other quantities are unchecked. Measured with Al alone, in other stacks: +40 mV for each 10¹⁴/cm² (Suarez-Segovia et al., IEEE Electron Device Letters), and +0.12 V for 0.56 nm of its oxide (Zheng et al., IEEE Transactions on Electron Devices, 2022). No measured shift was compared for Eu.", "limits": "There is no silicon channel, gate metal or fixed charge, and the layer was put at the interface by hand. The potentials have no explicit long-range electrostatics. PET-MAD's energies favour large dipoles more than r²SCAN's do, so it probably exaggerates differences between layers. The slab's free faces can set its gap. The melt's height is fixed by an assumed volume for each oxide, which the added thickness mostly repeats.", "note": "This is one small glass. Its step scatters from glass to glass by 0.6 to 1.2 V, depending on the layer, so only the mean of many is a prediction. A state's shares are of its weight inside VASP's PAW spheres, and another division would give other shares.", "zero_of_the_shifts": "The blank only adds HfO₂ to HfO₂, which should shift nothing, yet its vacuum step lies 0.26 ± 0.05 V from that of the stack with no layer, for an unknown cause. So the zero of these shifts is unsure by about that much, and those from the blank were mostly more negative than the measured ones.", "threshold_shift_of_all_cells_V": {"mean": 0.061, "standard_error": 0.088, "cells": 125, "mean_from_the_stack_with_no_layer": 0.329}, "r2SCAN": {"vacuum_step_hafnia_less_silica_eV": -1.34, "slab_gap_eV": 4.068, "highest_filled_state_shares": {"O": 0.9, "Si": 0.0, "Hf": 0.04, "Al": 0.0, "Eu": 0.06}, "lowest_empty_state_shares": {"O": 0.15, "Si": 0.0, "Hf": 0.85, "Al": 0.0, "Eu": 0.0}, "threshold_shift_V": -0.556, "largest_force_left_eV_per_angstrom": 0.072, "dopants": {"Al": {"effective_coordination_number": 3.99, "oxygen_bond_angstrom": 1.788, "share_of_its_oxygens_on_Si": 0.52, "share_of_its_oxygens_on_Hf": 0.52}, "Eu": {"effective_coordination_number": 5.0, "oxygen_bond_angstrom": 2.276, "share_of_its_oxygens_on_Si": 0.27, "share_of_its_oxygens_on_Hf": 0.73}}, "Si_O_Si_bridges": 40, "oxygens_on_one_Si": 16, "O_O_bonds": 0}, "structure_from_the_learned_potentials": {"cell_angstrom": [10.5, 10.5, 29.0], "elements": "O O O O Si Si O Si Si Si Si O O Si O O O O Si O O O Si O O O Si Si O Si Si Si Si O O O O Si O O O Si O Si O O O O Si O O O O O O Si Si O Si O O O O O Si O O O O Si O O Hf O O O O O O O O O O O O O O Hf O Hf O Hf O O Hf O O O O O Hf Hf O Hf O O O O O Hf O Hf Hf Hf O Hf O Hf O Hf O O O O O O Hf Hf Hf O Hf O O O Hf Hf Hf O O O O Hf Hf O Al O O Al O Al O O O O Eu O O Eu Al Al Al O O O", "tags": "11100110101111110100100100100100010101110111101110000011010011101010010111211112112221122211221212112121222222211222121212121112221211212112111211111111111111111111", "positions_angstrom": [[3.672, 3.818, 11.726], [9.252, 5.735, 15.888], [3.284, 3.579, 14.207], [1.158, 9.436, 7.428], [10.282, 9.322, 8.234], [6.728, 5.902, 12.547], [4.663, 1.588, 12.839], [3.871, 9.848, 6.742], [3.47, 2.674, 12.835], [7.702, 5.45, 6.694], [3.818, 0.248, 9.64], [4.148, 6.669, 10.959], [1.354, 5.532, 11.155], [7.651, 8.938, 13.255], [3.792, 5.738, 15.685], [9.0, 2.46, 13.073], [6.388, 6.367, 6.495], [0.897, 8.496, 12.141], [8.786, 3.986, 9.087], [4.925, 8.612, 6.572], [10.227, 4.684, 9.244], [4.45, 1.598, 9.064], [5.206, 7.167, 7.255], [0.168, 0.562, 11.627], [5.641, 7.363, 8.82], [8.546, 9.056, 5.654], [2.736, 6.654, 14.889], [4.771, 2.083, 7.551], [7.656, 3.997, 5.959], [1.158, 4.502, 9.943], [1.164, 9.407, 5.816], [3.706, 4.853, 8.151], [9.131, 0.048, 6.057], [4.936, 4.888, 9.225], [3.899, 6.18, 7.215], [8.348, 3.5, 10.558], [9.299, 10.493, 7.687], [7.887, 3.036, 12.037], [10.052, 0.705, 14.804], [5.261, 5.55, 13.271], [9.624, 7.906, 7.774], [10.285, 9.476, 11.44], [2.589, 6.311, 13.259], [9.548, 2.217, 14.584], [4.925, 10.4, 10.797], [0.422, 7.996, 5.408], [2.401, 0.544, 10.356], [6.652, 6.036, 10.937], [5.356, 6.277, 9.98], [3.931, 3.467, 7.319], [6.352, 2.299, 7.418], [4.395, 0.877, 6.507], [0.125, 0.099, 5.351], [2.744, 9.601, 5.558], [0.165, 3.411, 14.94], [1.41, 1.514, 11.184], [9.46, 7.758, 6.138], [8.858, 9.207, 12.162], [7.792, 2.586, 6.765], [8.871, 6.288, 5.918], [7.412, 4.422, 12.83], [6.868, 1.805, 11.717], [7.284, 7.305, 13.15], [8.246, 1.367, 5.775], [5.732, 0.658, 12.021], [8.867, 2.793, 7.976], [1.175, 2.906, 10.396], [2.251, 5.004, 8.849], [7.91, 5.144, 8.299], [10.282, 6.491, 14.938], [3.472, 9.816, 8.33], [10.327, 9.265, 9.837], [1.933, 2.567, 18.425], [0.943, 9.834, 16.488], [1.462, 9.506, 23.646], [5.709, 9.435, 20.03], [6.499, 5.454, 16.294], [0.439, 4.183, 17.686], [2.743, 8.194, 15.021], [6.704, 6.008, 23.649], [3.223, 9.558, 19.866], [3.115, 4.372, 18.182], [1.776, 7.756, 21.83], [9.52, 9.511, 23.597], [9.516, 6.015, 23.604], [3.16, 7.69, 18.051], [2.342, 2.681, 16.408], [5.557, 0.758, 23.218], [4.307, 4.266, 21.636], [8.149, 6.012, 22.127], [8.53, 8.148, 17.79], [4.574, 7.78, 19.501], [4.307, 0.759, 21.631], [7.032, 4.26, 21.834], [7.254, 6.302, 17.932], [7.031, 0.76, 21.833], [3.193, 6.083, 20.041], [4.263, 6.018, 23.594], [8.362, 6.134, 19.815], [10.286, 6.138, 13.383], [5.561, 4.26, 23.221], [4.739, 0.704, 19.495], [7.031, 7.76, 21.836], [4.524, 4.219, 19.591], [1.78, 0.758, 21.829], [9.559, 0.76, 21.643], [9.518, 2.51, 23.598], [6.706, 9.51, 23.649], [1.777, 4.262, 21.824], [2.895, 9.508, 22.113], [4.264, 9.511, 23.586], [9.861, 0.773, 19.54], [1.818, 9.377, 18.248], [0.314, 0.758, 23.224], [9.558, 4.262, 21.644], [5.556, 7.759, 23.222], [3.401, 0.561, 14.992], [0.315, 4.259, 23.225], [0.67, 7.631, 17.987], [0.312, 7.757, 23.228], [1.37, 5.776, 15.462], [1.461, 6.005, 23.648], [0.421, 9.402, 19.766], [1.461, 2.512, 23.64], [10.31, 8.06, 15.144], [3.211, 2.478, 20.025], [5.248, 4.532, 15.208], [2.897, 6.01, 22.116], [8.147, 9.51, 22.125], [4.264, 2.511, 23.585], [9.653, 4.228, 19.527], [6.705, 2.51, 23.645], [5.654, 2.637, 19.216], [0.426, 5.895, 19.773], [8.149, 2.51, 22.124], [9.77, 7.756, 19.49], [2.896, 2.511, 22.111], [8.43, 2.41, 19.86], [1.073, 0.804, 18.464], [9.559, 7.757, 21.643], [0.419, 2.692, 19.814], [1.909, 6.042, 18.427], [9.424, 9.607, 16.178], [4.306, 7.758, 21.633], [3.746, 5.505, 12.163], [8.353, 4.301, 17.915], [6.412, 9.911, 12.799], [9.517, 4.127, 16.493], [6.288, 0.331, 18.108], [7.047, 9.36, 18.757], [8.532, 2.736, 15.788], [5.265, 2.743, 16.125], [7.989, 9.332, 14.783], [6.09, 7.961, 18.096], [7.253, 2.192, 17.695], [2.066, 1.85, 12.649], [5.702, 5.783, 19.182], [1.739, 10.019, 14.484], [1.829, 3.859, 15.263], [1.024, 6.733, 12.335], [3.82, 1.642, 16.226], [8.393, 9.514, 19.973], [8.94, 0.498, 17.695], [3.564, 0.96, 17.864]]}, "structure_after_r2SCAN": {"cell_angstrom": [10.5, 10.5, 29.0], "elements": "O O O O Si Si O Si Si Si Si O O Si O O O O Si O O O Si O O O Si Si O Si Si Si Si O O O O Si O O O Si O Si O O O O Si O O O O O O Si Si O Si O O O O O Si O O O O Si O O Hf O O O O O O O O O O O O O O Hf O Hf O Hf O O Hf O O O O O Hf Hf O Hf O O O O O Hf O Hf Hf Hf O Hf O Hf O Hf O O O O O O Hf Hf Hf O Hf O O O Hf Hf Hf O O O O Hf Hf O Al O O Al O Al O O O O Eu O O Eu Al Al Al O O O", "tags": "11100110101111110100100100100100010101110111101110000011010011101010010111211112112221122211221212112121222222211222121212121112221211212112111211111111111111111111", "positions_angstrom": [[3.61, 3.821, 11.718], [9.121, 5.775, 15.776], [3.176, 3.611, 14.185], [1.158, 9.436, 7.428], [10.282, 9.322, 8.234], [6.654, 5.907, 12.55], [4.628, 1.627, 12.849], [3.871, 9.848, 6.742], [3.405, 2.681, 12.834], [7.702, 5.45, 6.694], [3.784, 0.258, 9.632], [4.096, 6.672, 10.941], [1.378, 5.508, 11.169], [7.579, 8.939, 13.242], [3.674, 5.75, 15.66], [8.938, 2.472, 13.026], [6.388, 6.367, 6.495], [0.85, 8.505, 12.12], [8.786, 3.986, 9.087], [4.925, 8.612, 6.572], [10.219, 4.694, 9.259], [4.45, 1.598, 9.064], [5.206, 7.167, 7.255], [0.118, 0.56, 11.609], [5.641, 7.363, 8.82], [8.546, 9.056, 5.654], [2.64, 6.698, 14.879], [4.771, 2.083, 7.551], [7.656, 3.997, 5.959], [1.157, 4.499, 9.938], [1.164, 9.407, 5.816], [3.706, 4.853, 8.151], [9.131, 0.048, 6.057], [4.93, 4.892, 9.228], [3.899, 6.18, 7.215], [8.312, 3.511, 10.543], [9.299, 10.493, 7.687], [7.818, 3.049, 12.008], [9.908, 0.741, 14.791], [5.176, 5.557, 13.253], [9.624, 7.906, 7.774], [10.223, 9.474, 11.431], [2.526, 6.355, 13.249], [9.451, 2.264, 14.553], [4.849, 10.408, 10.82], [0.422, 7.996, 5.408], [2.345, 0.549, 10.305], [6.609, 6.055, 10.943], [5.324, 6.289, 9.983], [3.931, 3.467, 7.319], [6.352, 2.299, 7.418], [4.395, 0.877, 6.507], [0.125, 0.099, 5.351], [2.744, 9.601, 5.558], [0.071, 3.45, 14.883], [1.362, 1.507, 11.151], [9.46, 7.758, 6.138], [8.802, 9.203, 12.16], [7.792, 2.586, 6.765], [8.871, 6.288, 5.918], [7.328, 4.418, 12.813], [6.802, 1.818, 11.683], [7.21, 7.31, 13.153], [8.246, 1.367, 5.775], [5.672, 0.678, 12.022], [8.867, 2.793, 7.976], [1.136, 2.898, 10.365], [2.251, 5.004, 8.849], [7.91, 5.144, 8.299], [10.176, 6.537, 14.868], [3.472, 9.816, 8.33], [10.286, 9.258, 9.834], [1.74, 2.606, 18.365], [0.798, 9.884, 16.458], [1.26, 9.561, 23.57], [5.502, 9.476, 19.977], [6.347, 5.441, 16.287], [0.272, 4.224, 17.628], [2.655, 8.233, 15.036], [6.502, 6.063, 23.573], [3.027, 9.608, 19.811], [2.906, 4.426, 18.129], [1.574, 7.811, 21.753], [9.318, 9.566, 23.52], [9.314, 6.07, 23.527], [2.964, 7.733, 18.009], [2.193, 2.707, 16.365], [5.355, 0.813, 23.141], [4.105, 4.32, 21.56], [7.947, 6.067, 22.051], [8.342, 8.181, 17.744], [4.376, 7.827, 19.443], [4.104, 0.814, 21.555], [6.83, 4.315, 21.757], [7.055, 6.341, 17.926], [6.829, 0.815, 21.757], [2.994, 6.13, 19.979], [4.06, 6.073, 23.518], [8.159, 6.194, 19.768], [10.208, 6.177, 13.311], [5.358, 4.315, 23.144], [4.549, 0.745, 19.445], [6.828, 7.815, 21.759], [4.305, 4.264, 19.533], [1.578, 0.813, 21.753], [9.357, 0.815, 21.567], [9.316, 2.565, 23.522], [6.503, 9.565, 23.573], [1.575, 4.317, 21.747], [2.692, 9.563, 22.037], [4.061, 9.566, 23.51], [9.672, 0.829, 19.481], [1.628, 9.428, 18.223], [0.112, 0.813, 23.148], [9.356, 4.317, 21.568], [5.354, 7.814, 23.145], [3.294, 0.62, 14.926], [0.113, 4.314, 23.148], [0.482, 7.69, 17.952], [0.11, 7.812, 23.151], [1.254, 5.823, 15.415], [1.259, 6.06, 23.571], [0.21, 9.458, 19.707], [1.259, 2.567, 23.564], [10.213, 8.104, 15.09], [2.999, 2.543, 19.961], [5.116, 4.55, 15.173], [2.695, 6.065, 22.04], [7.945, 9.565, 22.049], [4.062, 2.566, 23.509], [9.48, 4.28, 19.473], [6.503, 2.564, 23.568], [5.432, 2.682, 19.186], [0.225, 5.945, 19.703], [7.947, 2.564, 22.047], [9.575, 7.81, 19.436], [2.694, 2.566, 22.035], [8.244, 2.472, 19.798], [0.884, 0.849, 18.433], [9.357, 7.812, 21.567], [0.229, 2.747, 19.743], [1.716, 6.096, 18.376], [9.303, 9.634, 16.158], [4.104, 7.813, 21.557], [3.646, 5.515, 12.137], [8.213, 4.4, 17.861], [6.356, 9.926, 12.782], [9.364, 4.198, 16.442], [6.073, 0.362, 18.061], [6.846, 9.398, 18.704], [8.413, 2.806, 15.72], [5.102, 2.775, 16.104], [7.892, 9.331, 14.77], [5.896, 7.993, 18.062], [7.055, 2.258, 17.626], [2.019, 1.835, 12.613], [5.495, 5.814, 19.126], [1.605, 10.048, 14.394], [1.718, 3.912, 15.234], [0.984, 6.745, 12.303], [3.665, 1.667, 16.196], [8.188, 9.562, 19.915], [8.769, 0.517, 17.649], [3.372, 0.989, 17.824]]}, "run_times": ["melt and quench of 2 cells with the learned potential PET-MAD, 64 runs (164 atoms): 3,118 to 6,490 s each on 4 vCPUs (AMD EPYC).", "r²SCAN relaxation in VASP, 128 runs (164 atoms): 824 to 10,440 s each on 16 vCPUs (AMD EPYC, Intel Xeon).", "HSE06 single point in VASP, 4 runs (164 atoms): 1,146 to 2,116 s each on 16 vCPUs (AMD EPYC)."]}